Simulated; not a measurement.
{"formula": "La4Cu6MnS10", "space_group": "P-1", "property": "surface energy and band edges", "of": {"face": "(0 0 1)", "termination": "half a plane of Mn, with CuS2 at 0.64 Å beneath it as cut"}, "method": {"name": "r²SCAN on a slab", "program": "dft"}, "notes": ["The cut leaves half of one plane on each side, and a face that ends in a whole plane can have very different values.", "The slab is bare and stoichiometric. A learned potential (PET-OMat) chose its cut and starting positions, from which r²SCAN relaxed it, with its middle held.", "The remaining notes are on the crystal's structure and ground state.", "r²SCAN can choose the wrong magnetic order, or give one to a crystal that really has none."], "caution": "Some of these results are doubtful; see the notes after them.", "values": {"surface_energy_J_per_m2": null, "ionisation_energy_eV": null, "electron_affinity_eV": null}, "structure": {"cell": {"a": 6.604, "b": 7.301, "c": 8.822, "alpha": 83.56, "beta": 74.3, "gamma": 89.86}, "sites": [["La", "2i", 0.2234, 0.426, 0.6722], ["La", "2i", 0.4421, 0.0899, 0.2523], ["Cu", "2i", 0.057, 0.8391, 0.5492], ["Cu", "2i", 0.1671, 0.4041, 0.0734], ["Cu", "2i", 0.2764, 0.7039, 0.1543], ["Mn", "1a", 0, 0, 0], ["S", "2i", 0.0293, 0.9142, 0.283], ["S", "2i", 0.1802, 0.4069, 0.3315], ["S", "2i", 0.1804, 0.6924, 0.9187], ["S", "2i", 0.372, 0.2056, 0.9258], ["S", "2i", 0.41, 0.7707, 0.4997]], "relaxed_in": "r²SCAN", "starting_structure": "a measured one from the Crystallography Open Database", "slab": {"atoms": 84, "thickness_A": 16.9, "surface_cell": {"a": 9.83, "b": 9.86, "gamma": 84.3}}}, "ground_state": {"method": "r²SCAN", "program": "dft", "energy_above_hull_meV_per_atom": 6, "magnetic_order": "antiferromagnetic"}, "notes_on_the_results": {"notes": ["More than 3.5 Å below the face, neighbouring atoms move 1.4 Å against each other as the slab relaxes, so it may no longer be a piece of this crystal. So its figures are unreliable, and none is given as a value.", "The cut breaks 12.4 Cu–S (2.26 to 2.36 Å), 6.2 Mn–S (2.56 to 2.76 Å) and 4.1 La–S (3.07 Å) bonds per nm², besides 4.1 La–Cu (3.44 Å) contacts, for the two new faces together.", "The remaining notes are on the crystal's structure and ground state.", "Without a U, the gap in r²SCAN of a compound with moments on an open d shell can be several times too narrow."], "on_the_method": {"known_error": "None applies, since it gives no value."}}, "run_times": {"this_property": ["The learned potential PET-OMat, first guess at the structure, which DFT may not use (42 atoms): 11 s on 4 vCPUs (AMD EPYC).", "The learned potential PET-OMat, screening and relaxations of candidate slabs, 4 runs: from 2.4 min (at most 96 atoms, 1 face) to 9.6 min (at most 180 atoms, 7 faces) on 16 vCPUs (AMD EPYC), summing to 22 min.", "r²SCAN relaxation in a fixed cell, 9 runs (spin-polarised, cell with vacuum): from 50 s (84 atoms, 4 k-points, 6 steps) to 5.8 min (126 atoms, 4 k-points, 7 steps) on 16 vCPUs, summing to 27 min.", "r²SCAN single point, 16 runs (spin-polarised): from 19 s (84 atoms, 1 k-point, cell with vacuum) to 7.4 min (126 atoms, 6 k-points, cell with vacuum) on 16 vCPUs, summing to 37 min.", "r²SCAN single point with band energies, 5 runs (spin-polarised): from 17 s (42 atoms, 18 k-points, bands at 1 k-point) to 18 min (126 atoms, 6 k-points, bands at 14 k-points, cell with vacuum) on 16 vCPUs, summing to 46 min.", "HSE06 single point with band energies (42 atoms, 8 k-points, bands at 3 k-points, spin-polarised): 84 s on 32 vCPUs (AMD EPYC).", "HSE06 single point, 4 runs (84 atoms, spin-polarised, cell with vacuum): from 4.2 min (1 k-point) to 13 min (4 k-points) on 16 vCPUs, summing to 33 min.", "Together these used 45 vCPU-hours.", "These runs were for 5 cuts of its faces together."]}}